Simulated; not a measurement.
{"material": "amorphous Zr₄₁Hf₃₃La₂₆ oxynitride with 14% N", "family": "amorphous high-κ oxides", "design": {"base": "Zr", "second": "Hf", "second_percent": 33, "third": "La", "third_percent": 26, "fourth": null, "fourth_percent": 0, "nitrogen": 14}, "nominal_atomic_percent": {"Hf": 12.01, "La": 9.46, "N": 8.9, "O": 54.7, "Zr": 14.92}, "method": "One cell of this glass, which learned potentials quenched from the melt and DFT then relaxed. One cell's values scatter about the glass's. Springs kept the hot anions from pairing. So fast a quench leaves more disorder than a real glass has, and the composition may really crystallise or unmix. VASP then calculated the cells in r²SCAN+rVV10 at one k-point, without spin. A cell counts as relaxed if no force is over 0.15 eV/Å. A learned potential proposes how the ions follow a strain or a field, and directions in which it slides are pinned. That can leave one cell's modulus a fifth too high. The moduli are Voigt's averages, an upper bound. Neighbours are counted within 1.32 times the cation's usual distance to its three nearest anions, and their means are over the cations. The mean bond length averages each kind of bond's median. The formation energy is from the elements' crystals and molecules, whose runs had their own cutoff and k-meshes, with no correction. The electrons' responses are plain r²SCAN's. The spectrum is of independent electrons on a finer mesh, with the empty bands raised by HSE06's shift. Tauc's line is fitted where α is 30,000 to 200,000 per cm, and no gap is given where it ends well below the cells' lowest transitions. The index is at 633 nm, from ε∞ in a finite field, with that spectrum's dispersion.", "check_against_measurements": {"summary": "Against measurements on dense films and bulk glasses of oxides and oxynitrides, this method's mean error, and its root-mean-square error in a change, were: density 1% low and 5% (45 cases); Young's modulus 18% low and 21% (29 cases); index 1% high and 3% (34 cases); dielectric constant κ 3% low and 37% (76 cases); Tauc gap 13% low and 23% (31 cases, and 1 with no value). Over amorphous materials of all sorts, they were 1% high and 2% for 50 bond lengths, and 1% high and 13% for 53 coordination numbers. No formation energy or thermal conductivity was compared.", "properties": {"density": {"bar": "met", "least_change_taken_as_resolved": "12%"}, "Young's modulus": {"bar": "missed, with an error in a change of 21% (23% among films), against a bar of 11% and 64% for predicting no change", "least_change_taken_as_resolved": "26%"}, "refractive index": {"bar": "missed, with an error in a change of 4.1% among films, against a bar of 3.5% and 19% for predicting no change", "least_change_taken_as_resolved": "7%"}, "dielectric constant κ": {"bar": "missed, with an error in a change of 37% (45% among films), against a bar of 15% and 90% for predicting no change", "least_change_taken_as_resolved": "57%"}, "Tauc gap": {"bar": "missed, with an error in a change of 23%, against a bar of 9% and 39% for predicting no change", "least_change_taken_as_resolved": "26%"}, "mean bond length": {"bar": "missed, with an error in a change of 2.7% among films, against a bar of 2% and 22% for predicting no change", "least_change_taken_as_resolved": "4%"}, "mean coordination number": {"bar": "missed, with an error in a change of 13% (15% among films), against a bar of 10% and 69% for predicting no change", "least_change_taken_as_resolved": "17%"}}}, "known_limit": "In the comparison with measurements, five of nine films with much La or Zr had a calculated κ of 1.6 to 1.8 times the measured one, though two of LaLuO₃ had a third too little. So a rise in κ that comes from adding either may not be real.", "atoms_in_the_cell": {"Hf": 12, "La": 9, "N": 9, "O": 54, "Zr": 15}, "density_g_per_cm3": 7.2, "youngs_modulus_gpa": 141.693, "mean_coordination": 6.556, "mean_bond_length_angstrom": 2.243, "formation_energy_ev_per_atom": -3.444, "bulk_modulus_gpa": 122.913, "shear_modulus_gpa": 54.17, "failures": [], "structure_from_the_learned_potential": {"cubic_cell_side_angstrom": 11.011, "positions_angstrom": {"Hf": [[0.073, 2.267, 9.73], [6.035, 2.799, 3.788], [8.633, 1.696, 6.882], [5.301, 10.148, 9.527], [5.754, 0.23, 6.325], [3.644, 3.701, 1.728], [5.76, 4.195, 6.756], [3.244, 1.894, 8.869], [2.08, 1.082, 2.25], [10.693, 1.722, 4.304], [7.634, 10.731, 3.694], [3.194, 8.045, 8.092]], "La": [[6.567, 7.594, 4.363], [10.447, 9.397, 2.085], [3.362, 7.367, 1.193], [0.12, 7.515, 9.65], [0.362, 4.863, 1.472], [1.105, 10.651, 7.219], [1.145, 4.273, 6.839], [8.714, 2.095, 1.343], [3.131, 9.463, 4.265]], "N": [[3.826, 2.102, 3.127], [6.635, 1.182, 2.556], [5.14, 4.525, 2.99], [7.295, 5.408, 7.954], [3.28, 10.557, 1.759], [4.552, 3.521, 8.692], [6.699, 0.616, 10.42], [10.27, 3.123, 2.872], [7.705, 10.886, 7.614]], "O": [[2.409, 8.802, 6.426], [7.663, 7.919, 7.016], [4.148, 7.443, 3.583], [3.749, 0.125, 5.715], [1.829, 3.48, 9.272], [7.059, 3.872, 5.207], [1.254, 2.887, 4.974], [7.635, 3.929, 2.566], [6.556, 6.893, 1.989], [7.164, 2.714, 7.85], [9.128, 9.111, 0.03], [10.306, 2.429, 7.975], [4.457, 5.223, 0.354], [10.035, 5.684, 8.48], [3.817, 0.433, 10.338], [5.289, 6.004, 5.798], [9.499, 0.436, 3.088], [6.988, 8.909, 9.599], [10.356, 5.182, 5.744], [4.526, 6.464, 8.651], [1.452, 0.492, 4.066], [7.072, 6.477, 10.473], [4.943, 0.763, 8.185], [1.949, 5.962, 10.896], [1.445, 0.76, 9.453], [7.879, 9.212, 2.348], [0.939, 8.512, 3.686], [2.311, 1.782, 7.152], [9.431, 2.82, 5.398], [10.328, 7.79, 6.452], [2.575, 5.289, 2.557], [8.668, 9.237, 4.701], [1.91, 6.068, 5.24], [7.426, 1.027, 5.281], [0.717, 0.159, 1.043], [5.238, 2.175, 5.697], [10.352, 6.011, 3.231], [4.91, 2.57, 0.47], [5.057, 8.996, 7.764], [10.061, 9.67, 8.442], [2.051, 6.301, 8.251], [1.903, 2.816, 1.109], [1.693, 9.166, 8.943], [10.053, 3.652, 10.767], [3.632, 4.023, 5.817], [1.255, 8.525, 0.605], [10.122, 0.308, 6.052], [9.624, 1.011, 10.341], [3.807, 8.741, 10.107], [8.233, 6.205, 4.852], [5.651, 9.567, 0.73], [9.725, 6.274, 0.13], [5.927, 9.91, 4.726], [7.323, 3.76, 10.815]], "Zr": [[6.355, 5.06, 1.318], [6.392, 7.185, 8.515], [3.725, 5.582, 4.398], [8.518, 10.518, 9.598], [2.128, 10.215, 10.817], [3.138, 2.025, 5.178], [8.873, 6.206, 6.791], [7.261, 8.346, 0.649], [6.197, 2.472, 9.651], [3.238, 5.099, 9.532], [8.693, 5.123, 9.907], [5.143, 0.591, 1.233], [8.989, 9.505, 6.618], [0.237, 6.99, 4.767], [9.074, 4.423, 4.105]]}}, "structure_relaxed_by_dft": {"cubic_cell_side_angstrom": 10.987, "positions_angstrom": {"Hf": [[0.074, 2.283, 9.694], [6.045, 2.767, 3.802], [8.621, 1.713, 6.866], [5.275, 10.122, 9.526], [5.741, 0.212, 6.347], [3.633, 3.686, 1.733], [5.743, 4.189, 6.752], [3.234, 1.891, 8.861], [2.038, 1.078, 2.244], [10.672, 1.714, 4.296], [7.618, 10.706, 3.698], [3.185, 8.034, 8.044]], "La": [[6.573, 7.581, 4.322], [10.405, 9.353, 2.109], [3.333, 7.383, 1.219], [0.136, 7.49, 9.61], [0.369, 4.866, 1.458], [1.119, 10.642, 7.17], [1.155, 4.261, 6.835], [8.696, 2.068, 1.32], [3.152, 9.454, 4.246]], "N": [[3.834, 2.044, 3.101], [6.637, 1.169, 2.545], [5.131, 4.489, 2.998], [7.287, 5.388, 7.942], [3.232, 10.506, 1.751], [4.53, 3.529, 8.67], [6.68, 0.607, 10.421], [10.272, 3.103, 2.853], [7.674, 10.864, 7.593]], "O": [[2.376, 8.764, 6.374], [7.646, 7.902, 6.994], [4.156, 7.435, 3.562], [3.726, 0.113, 5.745], [1.82, 3.491, 9.253], [7.051, 3.873, 5.21], [1.261, 2.881, 4.955], [7.623, 3.896, 2.564], [6.558, 6.85, 1.988], [7.145, 2.712, 7.834], [9.098, 9.113, 0.065], [10.293, 2.48, 7.932], [4.434, 5.228, 0.369], [10.021, 5.673, 8.454], [3.795, 0.431, 10.333], [5.286, 6.013, 5.793], [9.474, 0.434, 3.084], [6.965, 8.888, 9.58], [10.341, 5.163, 5.722], [4.512, 6.456, 8.611], [1.455, 0.478, 4.073], [7.043, 6.452, 10.444], [4.935, 0.784, 8.201], [1.924, 5.964, 10.871], [1.434, 0.771, 9.422], [7.815, 9.168, 2.377], [0.981, 8.461, 3.632], [2.306, 1.8, 7.134], [9.4, 2.814, 5.364], [10.324, 7.772, 6.45], [2.565, 5.266, 2.567], [8.72, 9.221, 4.675], [1.917, 6.05, 5.247], [7.393, 1.043, 5.27], [0.678, 0.17, 1.03], [5.222, 2.161, 5.701], [10.327, 6.008, 3.217], [4.912, 2.581, 0.475], [5.034, 9.028, 7.729], [10.034, 9.639, 8.432], [2.037, 6.299, 8.229], [1.908, 2.802, 1.09], [1.709, 9.176, 8.891], [10.042, 3.659, 10.746], [3.643, 4.013, 5.792], [1.22, 8.511, 0.588], [10.103, 0.316, 6.047], [9.586, 1.035, 10.279], [3.79, 8.699, 10.077], [8.234, 6.199, 4.831], [5.618, 9.526, 0.735], [9.684, 6.285, 0.129], [5.922, 9.88, 4.738], [7.32, 3.741, 10.792]], "Zr": [[6.338, 5.025, 1.308], [6.373, 7.16, 8.488], [3.725, 5.576, 4.394], [8.494, 10.491, 9.583], [2.094, 10.199, 10.789], [3.14, 2.012, 5.17], [8.856, 6.183, 6.771], [7.242, 8.311, 0.651], [6.173, 2.461, 9.638], [3.229, 5.107, 9.519], [8.679, 5.106, 9.882], [5.118, 0.578, 1.256], [8.978, 9.473, 6.609], [0.253, 6.975, 4.763], [9.06, 4.416, 4.08]]}}, "run_times": ["melt and quench on the learned potential PET-MAD-S 1.6 (with VASP's single points, to correct its pressure), 6 runs (96 to 99 atoms): 6,823 to 12,526 s each on 4 vCPUs (AMD EPYC).", "r²SCAN+rVV10 relaxation in VASP, 6 runs (96 to 99 atoms): 544 to 7,001 s each on 16 vCPUs (AMD EPYC, Intel Xeon).", "r²SCAN response to a field in VASP, 4 runs (96 to 99 atoms): 2,256 to 4,240 s each on 16 vCPUs (AMD EPYC).", "r²SCAN+rVV10 force constants in VASP, 4 runs (96 to 99 atoms): 776 to 1,279 s each on 16 vCPUs (AMD EPYC, Intel Xeon).", "r²SCAN+rVV10 elastic constants in VASP, 6 runs (96 to 99 atoms): 1,203 to 4,761 s each on 16 vCPUs (AMD EPYC).", "HSE06 levels in VASP, 4 runs (96 to 99 atoms): 362 to 637 s each on 16 vCPUs (AMD EPYC).", "r²SCAN optical spectrum in VASP, 4 runs (96 to 99 atoms): 834 to 1,694 s each on 16 vCPUs (AMD EPYC)."]}